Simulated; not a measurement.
{"formula": "Ba2GeO4", "space_group": "P2_1/c", "property": "point defect", "of": {"defect": "O vacancy", "site": ["O", "4e", 0.1459, 0.1805, 0.1399]}, "method": {"name": "r²SCAN supercell at one k-point, searched from several starting structures in PBEsol, corrected for its size, and set against HSE06's band edges", "program": "VASP 6.6.1, with our DFT code for the band edges and the permittivity, and pydefect 0.10.1 for the correction", "known_error": "Seven anion vacancies' levels were 0.6 eV from measured ones on average; formation energies were 0.5 eV off for Schottky and Frenkel pairs, nearly all in halides, and a like calculation of neutral oxygen vacancies was 0.8 eV off."}, "notes": ["The remaining notes are on the crystal's structure and ground state.", "The gap in r²SCAN is typically 20 to 30% too narrow, by our tests."], "caution": "Some of these results are doubtful; see the notes after them.", "values": {"host_band_gap_eV": 5.83, "stable_charges": [2, 0], "further_charges_may_be_stable": true, "transition_levels": [{"charges": "+2/0", "above_valence_band_eV": 2.69, "below_conduction_band_eV": 3.14}], "formation_energy_with_fermi_level_at_valence_band_top_eV": {"+2": -4.97, "+1": -2.08, "0": 0.4}, "formation_energy_with_fermi_level_in_mid_gap_eV": 0.4, "growth_for_these_energies": {"favours_the_defect": "most", "chemical_potentials_from_elements_at_0_K_eV": {"O": -3.86}, "in_equilibrium_with": ["solid Ba₃GeO₅ from the Materials Project", "solid BaGe₂ from the Materials Project"]}, "opposite_growth": {"chemical_potentials_from_elements_at_0_K_eV": {"O": -1.1}, "in_equilibrium_with": ["O₂ gas at 1000 K and 1 bar"], "adds_to_formation_energy_eV": 2.76}, "capture_of_a_carrier": {"charge_before": 2, "captures": "electron", "zero_phonon_line_eV": 2.93, "relaxation_energy_eV": 2.32, "mean_phonon_energy_meV": 16, "huang_rhys_factor": 140.9, "classical_barrier_to_nonradiative_capture_eV": 0.04, "emission_peak_if_radiative_eV": null, "emission_width_at_300_K_eV": null}}, "structure": {"cell": {"a": 6.01, "b": 7.61, "c": 11.832, "beta": 118.13}, "sites": [["Ba", "4e", 0.0355, -0.0012, 0.3028], ["Ba", "4e", 0.3192, 0.658, 0.5793], ["Ge", "4e", 0.336, 0.2209, 0.5805], ["O", "4e", 0.1459, 0.1805, 0.1399], ["O", "4e", 0.231, 0.1826, 0.9269], ["O", "4e", 0.299, 0.5074, 0.073], ["O", "4e", 0.3457, 0.7222, 0.3249]], "relaxed_in": "r²SCAN", "starting_structure": "a calculated one from the Alexandria database"}, "ground_state": {"method": "r²SCAN", "program": "our DFT code", "energy_above_hull_meV_per_atom": 0, "magnetic_order": "none"}, "notes_on_the_results": {"notes": ["Charges from +2 to −4 were calculated, in a supercell of 56 atoms whose images lie 9.7 Å apart. There, at one mean-value k-point, away from Γ, VASP relaxed 17 defect structures with PBEsol, and then, with r²SCAN, the best at each charge that the defect held. A relaxation stops, often at its first step in the second functional, once it is predicted to gain under 4 meV more in the first or 8 meV in the second, and that gain is counted. One that runs out of steps may have up to 50 meV left. The size correction (after Kumagai and Oba) uses a static permittivity of 13 to 21 by axis. Of three sites it is on the one that is lowest at a charge of +2, by 0.79 and 0.94 eV in PBEsol. Its other charges were started only there, and on another site its levels may differ. Of the four sites that O has, only three were calculated.", "Aligned by the mean electrostatic potential, HSE06's valence-band top lies 0.78 eV below r²SCAN's, and its conduction-band bottom 0.21 eV above r²SCAN's, whose gap is 4.83 eV with the supercell's settings. Unless it is said below, a deep level stays put while those edges move, so its depth changes by that edge's shift.", "The level (+2/0) takes more than one electron at once (negative U), and there the charge +1 lies 0.20 eV higher.", "At a charge of +2, one O atom nearby moves 1.1 Å towards the site, and then has 2 Ge at 1.87 to 1.94 Å and 1 Ba at 2.76 Å, while one other O atom moves 0.7 Å away from the site. At a charge of 0, its nearest Ge (at first 1.77 Å away) moves about 0.3 Å inwards. At a charge of −2, one O atom nearby moves 1.7 Å, and then has 2 Ge at 1.92 to 2.67 Å and 3 Ba at 2.51 to 2.74 Å. At a charge of −4, one O atom nearby moves 1.7 Å, and then has 2 Ge at 1.91 to 2.63 Å and 3 Ba at 2.46 to 2.67 Å, while one other O atom moves 1.6 Å.", "At a charge of +2 the defect can capture an electron from the conduction-band bottom, which frees 2.93 eV. The atoms then move, by 12.3 amu^½ Å in mass-weighted distance, and give 2.32 eV to phonons, so the emission peaks at 0.61 eV. Of that relaxation, 0.45 eV is the correction for the cell's size, mostly for the ions' polarisation beyond it. The motion and its forces are only those within the cell. By the forces that set off that motion, the phonons' mean energy is 16 meV, and so the Huang–Rhys factor is 141. That makes the band 0.46 eV wide at half its height in the cold, and 0.83 eV at 300 K. The two states' parabolas cross 0.04 eV up, which is the classical barrier to capture without light. Any error in HSE06's gap passes into these energies. This capture is at the level (+2/+1), 2.89 eV above the valence-band top and 2.93 eV below the conduction-band bottom. That isn't among the levels above, since the state at a charge of +1 misses being stable by 0.20 eV where it comes nearest. In that state, with one unpaired electron and 90% of the atoms' spin on one Ge and three O, its nearest Ge (at first 1.77 Å away) moves about 0.1 Å inwards. Stiff modes rule the phonons' mean energy, so the Huang–Rhys factor is a lower bound. By these energies so much of what the capture frees goes to phonons that it would hardly give light, so its peak and width are only for information. The electron is taken from its band's edge, though by this method it first traps itself in this crystal, by 0.62 eV, which would lower the zero-phonon line by as much. In our tests in GaN, this method's emission peaks were 0.15 to 0.9 eV too low.", "At a charge of −4 the defect has more electrons than its kind usually holds. The extra electrons may be trapped on the host's atoms beside it, and no run shows whether they would be lower if trapped far away.", "At a charge of −2, but for the move of the conduction-band bottom to HSE06's, electrons are bound hardly more deeply than in the perfect crystal, if at all, and may lie on the host. So that charge isn't counted. At a charge of −4, but for the move of the conduction-band bottom to HSE06's, electrons are bound hardly more deeply than in the perfect crystal, if at all, and may lie on the host. So that charge isn't counted. Whether a charge more negative than 0 is stable isn't known, since that turns on an energy that this method can't give.", "These numbers aren't settled, and are only for information. With the Fermi level at the valence-band top, the formation energy came out at 6.02 eV at a charge of −1, 10.18 eV at −2, 15.80 eV at −3 and 20.45 eV at −4. Counted from the valence-band top, the runs put the level (0/−2) at 4.89 eV and the level (−2/−4) at 5.13 eV.", "O₂ is taken as no richer than at 1000 K and 1 bar, and all else is at 0 K. With the Fermi level less than 2.49 eV above the valence-band top its energy is below zero, so it would form until it had pushed the Fermi level back.", "Only the nearest neighbours are listed, so longer bonds may be left out. HSE06 often makes so wide a gap too narrow, by a few tenths of an eV or, in the widest, by over 2 eV, so levels may lie further from one edge or both than is given, and one just inside the true gap may be missed. The edges' error also passes into the formation energies of charged states, and of those with a shallow or localised carrier."]}, "run_times": {"this_property": ["Our DFT code, r²SCAN single point (28 atoms, 24 k-points): 15 s on 4 vCPUs (AMD EPYC).", "Our DFT code, HSE06 single point with band energies (28 atoms, 12 k-points, bands at 1 k-point): 2.2 min on 16 vCPUs (AMD EPYC).", "Our DFT code, r²SCAN single point with band energies (28 atoms, 40 k-points, bands at 4 k-points): 11 s on 16 vCPUs (AMD EPYC).", "Our DFT code, r²SCAN DFPT Γ-point phonons, permittivity and Born charges with their ground state (28 atoms, 24 k-points, further k-points of its own for the field's response): 2.0 min on 16 vCPUs (AMD EPYC).", "pydefect, finite-size charge corrections, 22 runs: 2 to 3 s each on 4 vCPUs, summing to 46 s.", "Its runs, timed or not, include those on the perfect crystal, and any on an element, but not those behind its hull of competing phases."]}}